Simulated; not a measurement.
{"formula": "Tb6CoTe2", "space_group": "Pmc2_1", "property": "surface energy and work function", "of": {"face": "(0 1 0)", "termination": "Tb, with Te at 0.41 Å beneath it as cut"}, "method": {"name": "r²SCAN+rVV10 on a slab", "program": "our DFT code", "known_error": "In our r²SCAN tests on four faces of Fe and Ni, work functions were 0.25 to 1.0 eV too low, and Fe's mean surface energy matched measurement; other magnets' are untested."}, "notes": ["The slab was started in the crystal's magnetic order, and no other was tried at the face.", "The surface stress is rough: in our test on one face of a metal, it went from 0.8 to 1.9 N/m with the mesh and the thickness.", "The moments are sizes, for each element's outermost atoms, however deep those lie. Each is within a sphere whose radius is about 0.4 of its atom's shortest bond, so a change in that bond at the face changes the value by that alone.", "The cut breaks 18.2 Tb–Te (3.24 to 3.25 Å) and 12.1 Tb–Tb (3.64 Å) bonds per nm², for the two new faces together.", "The slab is bare and stoichiometric. A learned potential (PET-OMat) chose its cut and starting positions, from which r²SCAN+rVV10 relaxed it. A reconstruction may have been missed, and no other thickness was tried.", "The values leave out spin–orbit coupling.", "The remaining notes are on the crystal's structure and ground state.", "Tb is calculated as trivalent, with its 4f electrons held in the core, so their moment and levels are left out. Its PAW file is pslibrary's, regenerated with an added f projector that was set by agreement with VASP.", "The ground state's values with spin–orbit coupling are our DFT code's without it, plus the changes that VASP finds in r²SCAN, since our DFT code can't add it with our PAW files that hold 4f electrons in the core.", "r²SCAN+rVV10 can give a metal moments that are too large, or that the real one lacks, and can choose the wrong order."], "caution": "Some of these results are doubtful; see the notes after them.", "values": {"surface_energy_J_per_m2": 0.85, "work_function_eV": 3.15, "tensile_surface_stress_averaged_over_directions_N_per_m": 0.0, "outer_atoms_move_out_from_slab_middle_A": {"Tb": -0.14}, "moment_within_spheres_of_topmost_atoms_μB": {"Co": 0.17}, "their_moment_within_spheres_in_the_crystal_μB": {"Co": 0.79}}, "structure": {"cell": {"a": 3.925, "b": 14.325, "c": 8.395}, "sites": [["Tb", "2a", 0, 0.0448, 0], ["Tb", "2a", 0, 0.2498, 0.3856], ["Tb", "2a", 0, 0.4451, 0.9805], ["Tb", "2b", 0.5, 0.1357, 0.6788], ["Tb", "2b", 0.5, 0.2459, 0.0251], ["Tb", "2b", 0.5, 0.3687, 0.6621], ["Co", "2a", 0, 0.2699, 0.8058], ["Te", "2b", 0.5, 0.0825, 0.2952], ["Te", "2b", 0.5, 0.4164, 0.2832]], "relaxed_in": "r²SCAN+rVV10", "starting_structure": "a calculated one from the Materials Project", "slab": {"atoms": 36, "thickness_A": 28.7, "surface_cell": {"a": 3.93, "b": 8.39, "gamma": 90.0}}}, "ground_state": {"method": "r²SCAN+rVV10", "program": "our DFT code", "energy_above_hull_meV_per_atom": 6, "magnetic_order_without_4f_moments": "antiferromagnetic"}, "notes_on_the_results": {"notes": ["Those differ slightly, which adds to the error of any difference between the runs, and can by itself fail a check.", "Another cut of this face gives 0.86 J/m².", "The remaining notes are on the crystal's structure and ground state.", "The crystal's relaxation began in space group P-62m with 9 atoms in the primitive cell, and didn't keep that symmetry.", "Its lanthanide's own metal may have a lower magnetic order or stacking than we have counted, which could raise the energy above the hull slightly."]}, "run_times": {"this_property": ["The learned potential PET-OMat, first guess at the structure, which DFT may not use (36 atoms): 9 s on 4 vCPUs (AMD EPYC).", "The learned potential PET-OMat, screening and relaxations of candidate slabs, 4 runs: from 93 s (at most 96 atoms, 1 face) to 3.1 min (at most 109 atoms, 4 faces) on 16 vCPUs, summing to 7.9 min.", "Our DFT code, r²SCAN+rVV10 relaxation in a fixed cell, 2 runs (36 atoms, 50 k-points, spin-polarised, cell with vacuum, 6 steps): 15 to 37 min each on 16 vCPUs (AMD EPYC).", "Our DFT code, r²SCAN+rVV10 relaxation in a fixed cell, 4 runs (72 atoms, 20 k-points, spin-polarised, cell with vacuum): from 11 min (6 steps) to 55 min (13 steps) on 32 vCPUs (AMD EPYC), summing to 2.1 h.", "Our DFT code, r²SCAN+rVV10 single point, 4 runs (36 atoms, spin-polarised): from 15 min (294 k-points) to 26 min (252 k-points) on 16 vCPUs (AMD EPYC), summing to 79 min.", "Our DFT code, r²SCAN+rVV10 single point, 3 runs (72 atoms, 28 k-points, spin-polarised, cell with vacuum): 22 to 31 min each on 32 vCPUs, summing to 75 min.", "Our DFT code, r²SCAN+rVV10 single point, with its SCF unconverged (36 atoms, 98 k-points, spin-polarised, cell with vacuum): 69 min on 16 vCPUs (AMD EPYC).", "Our DFT code, r²SCAN+rVV10 single point (36 atoms, 98 k-points, spin-polarised, cell with vacuum): 1.9 h on 32 vCPUs (Intel Xeon).", "Our DFT code, r²SCAN+rVV10 relaxation in a fixed cell, with its SCF unconverged, 2 runs (72 atoms, 20 k-points, spin-polarised, cell with vacuum): 2.6 to 4.4 h each on 32 vCPUs (AMD EPYC).", "Our DFT code, r²SCAN+rVV10 relaxation in a fixed cell, out of memory (72 atoms, 20 k-points, spin-polarised, cell with vacuum): 11 s on 32 vCPUs (AMD EPYC).", "Together these used 448 vCPU-hours.", "These runs were for 6 cuts of its faces together."]}}